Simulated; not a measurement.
{"material": "amorphous SiO₂/largely crystalline HfO₂ with an oxide layer of 50% Pa and 50% Ti, at 3.6×10¹⁴ cations/cm²", "family": "thinner and thicker dipole layers between amorphous silica and largely crystalline hafnia", "design": {"dopant": "Pa", "codopant": "Ti", "share": 50, "cations": 4}, "added_cations_1e14_per_cm2": {"Pa": 1.81, "Ti": 1.81}, "method": "Learned potentials made this structure. NEP89 quenched the two films, and PET-MAD relaxed them, and then, with every mass set to 25 u, melted the middle of the stack at 5000 K, held it at 3200 K for 4.5 ps, cooled it to 1400 K in 9 ps and then to 100 K, and relaxed it. r²SCAN at 500 eV (PAW, Γ point, dipole correction) then relaxed it for up to 12 steps, towards 0.12 eV/Å. Atoms tagged 0 stayed where the potentials put them, and those tagged 2 moved as one body. The undoped stacks' and crystalline oxides' values were calculated beforehand in the DFT code, with the same PAW files. A threshold shift is the vacuum step of a blank, which is the same stack with a layer of HfO₂, less this stack's. The blank's layer has as many cations as this one. What HSE06 adds to the blank is taken from a blank with eight. No cell was tested for whether bonds still join the silica to the hafnia.", "check_against_measurements": "At this dose the method failed its check. With La, Al and Y, mean shifts from the blank were 0.165 V off, where predicting no shift gives 0.166, though the three came out in the measured order. From the stack with no layer, which wasn't the check's zero, they were 0.05 V off. The measured values were interpolated or scaled from other doses, and the other elements and quantities are unchecked at this one. No measured shift was compared for Pa. Measured with Ti alone, in other stacks: about +0.25 V for 1 nm of its oxide (Maeng et al., Applied Physics Letters 96, 082905, 2010).", "limits": "There is no silicon channel, gate metal or fixed charge, and the layer was put at the interface by hand. The potentials have no explicit long-range electrostatics. PET-MAD's energies favour large dipoles more than r²SCAN's do, so it probably exaggerates differences between layers. The slab's free faces can set its gap. The melt's height is fixed by an assumed volume for each oxide, which the added thickness mostly repeats.", "note": "This is one small glass. Its step scatters from glass to glass by 0.6 to 1.2 V, depending on the layer, so only the mean of many is a prediction. A state's shares are as the DFT code divides it among the atoms, and another division would give other shares.", "zero_of_the_shifts": "The blank only adds HfO₂ to HfO₂, which should shift nothing, yet its vacuum step lies 0.21 ± 0.05 V from that of the stack with no layer, for an unknown cause. So the zero of these shifts is unsure by about that much, and those from the blank were mostly more negative than the measured ones. This layer's mean shift is negative from the blank and positive from the stack with no layer, so the calculation doesn't show which way it moves a threshold.", "threshold_shift_of_all_cells_V": {"mean": -0.113, "standard_error": 0.058, "cells": 128, "mean_from_the_stack_with_no_layer": 0.1}, "r2SCAN": {"vacuum_step_hafnia_less_silica_eV": -2.48, "slab_gap_eV": 3.077, "highest_filled_state_shares": {"Si": 0.03, "O": 0.95, "Hf": 0.0, "Ti": 0.0, "Pa": 0.01}, "lowest_empty_state_shares": {"Si": 0.0, "O": 0.09, "Hf": 0.0, "Ti": 0.01, "Pa": 0.9}, "threshold_shift_V": 1.142, "largest_force_left_eV_per_angstrom": 0.104, "dopants": {"Pa": {"effective_coordination_number": 4.32, "oxygen_bond_angstrom": 2.092, "share_of_its_oxygens_on_Si": 0.56, "share_of_its_oxygens_on_Hf": 0.33}, "Ti": {"effective_coordination_number": 4.04, "oxygen_bond_angstrom": 1.852, "share_of_its_oxygens_on_Si": 0.62, "share_of_its_oxygens_on_Hf": 0.25}}, "Si_O_Si_bridges": 39, "oxygens_on_one_Si": 19, "O_O_bonds": 0}, "structure_from_the_learned_potentials": {"cell_angstrom": [10.5, 10.5, 28.0], "elements": "Si O O O O Si Si O O O Si O Si O O Si Si O Si Si O O O O O O O Si O O Si O O O O O O O Si O Si Si O O Si O Si O O O O Si O O O O Si O O O Si O O Si O O Si O O Si Si Si O O O O Hf O O Hf Hf O O O O O Hf O O O O O Hf O O O Hf O O O O O O Hf O O Hf Hf Hf O O O O O Hf O O Hf Hf Hf O O Hf O O Hf O O O O Hf Hf O O Hf O Hf O Hf Hf O Hf Hf O O Ti O O O O Ti O O O Pa Pa O", "tags": "1111101001001000110101010100110100111100100110101001001000011110010110111121112112111211121211222122111121221212211111122222212121221122221222221111111111111", "positions_angstrom": [[7.688, 5.204, 11.258], [1.522, 8.344, 17.216], [2.758, 9.148, 11.205], [8.684, 7.754, 16.746], [4.035, 4.074, 15.33], [1.683, 9.349, 5.9], [9.624, 5.959, 9.426], [3.358, 4.165, 8.496], [4.925, 0.256, 5.658], [0.278, 10.436, 12.054], [9.61, 0.079, 6.085], [5.833, 0.377, 8.125], [3.269, 2.368, 11.388], [0.012, 7.313, 8.777], [5.95, 8.423, 5.329], [5.747, 9.278, 8.395], [8.868, 2.996, 9.684], [0.332, 4.835, 12.565], [7.364, 8.308, 6.173], [5.021, 10.399, 13.919], [2.105, 6.207, 7.744], [2.903, 5.601, 12.322], [8.967, 1.576, 5.907], [7.706, 3.753, 10.515], [4.511, 8.769, 7.449], [5.281, 9.081, 9.962], [7.072, 8.589, 7.756], [4.584, 9.181, 5.855], [4.396, 3.008, 12.354], [9.448, 1.783, 10.632], [1.116, 0.447, 8.206], [2.542, 1.057, 11.983], [8.209, 4.13, 6.597], [3.106, 8.949, 5.177], [9.831, 6.125, 14.928], [2.027, 3.377, 11.232], [9.874, 4.255, 9.278], [5.442, 1.433, 14.292], [8.014, 2.541, 6.829], [8.266, 6.064, 8.497], [0.431, 9.513, 17.936], [0.682, 6.831, 7.372], [0.907, 7.991, 6.294], [6.259, 5.849, 10.987], [7.928, 9.761, 13.875], [1.533, 2.036, 8.19], [9.528, 1.007, 12.072], [8.243, 2.182, 8.401], [1.409, 5.528, 10.144], [2.145, 10.183, 7.212], [6.48, 2.259, 6.421], [1.697, 10.394, 11.256], [10.131, 0.107, 7.642], [10.202, 5.732, 6.716], [4.801, 10.358, 12.312], [7.892, 6.78, 6.004], [8.597, 5.654, 6.947], [3.987, 2.076, 7.23], [8.492, 9.428, 5.765], [8.974, 6.172, 10.884], [1.634, 4.876, 11.658], [3.852, 6.251, 9.883], [7.902, 4.9, 12.824], [5.31, 1.259, 6.862], [0.48, 10.253, 5.206], [3.677, 1.995, 9.843], [3.064, 2.584, 8.429], [1.259, 10.496, 9.716], [4.71, 7.807, 12.258], [2.675, 5.5, 9.064], [4.388, 9.121, 11.338], [8.735, 7.23, 15.181], [8.09, 0.212, 15.178], [9.535, 2.14, 13.22], [2.011, 9.283, 21.009], [0.436, 0.115, 19.244], [7.416, 9.341, 17.459], [5.553, 5.526, 17.131], [9.01, 9.283, 21.007], [3.372, 9.258, 16.931], [1.918, 6.838, 18.668], [3.762, 8.957, 22.822], [3.684, 7.957, 18.568], [2.035, 5.437, 17.245], [3.815, 0.151, 18.787], [2.007, 1.31, 20.807], [0.451, 4.143, 17.343], [0.26, 5.51, 19.135], [3.804, 5.462, 19.119], [5.51, 4.031, 21.008], [7.314, 0.11, 19.141], [9.011, 4.035, 21.011], [5.445, 6.89, 18.664], [8.252, 0.024, 12.488], [3.76, 1.264, 22.762], [0.259, 6.516, 22.772], [3.762, 10.396, 21.291], [7.281, 7.946, 18.904], [7.261, 6.515, 22.767], [2.012, 4.035, 21.006], [10.488, 8.101, 18.869], [5.671, 8.257, 16.919], [2.156, 2.913, 17.199], [5.513, 1.494, 18.717], [0.263, 3.705, 22.821], [5.577, 2.863, 17.153], [5.51, 7.81, 22.398], [0.26, 10.398, 21.292], [7.206, 4.114, 17.618], [7.259, 3.705, 22.823], [3.474, 7.4, 15.772], [0.26, 8.958, 22.821], [9.008, 1.311, 20.811], [0.187, 3.547, 15.502], [3.771, 4.122, 17.425], [7.274, 2.71, 19.106], [3.975, 9.852, 15.025], [8.994, 1.46, 18.684], [8.983, 6.685, 18.667], [9.01, 7.811, 22.398], [9.012, 6.562, 20.813], [3.762, 6.515, 22.77], [5.51, 2.559, 22.397], [5.508, 1.31, 20.811], [0.26, 1.265, 22.764], [2.099, 1.527, 18.658], [7.259, 8.956, 22.822], [6.323, 9.326, 14.047], [5.508, 6.558, 20.814], [1.692, 0.105, 17.216], [9.011, 2.56, 22.397], [2.01, 7.812, 22.401], [0.148, 2.626, 18.695], [7.202, 5.449, 19.166], [0.261, 5.15, 21.298], [5.512, 9.281, 21.005], [3.761, 5.148, 21.296], [7.261, 1.264, 22.768], [6.9, 1.715, 15.692], [7.261, 5.147, 21.296], [2.009, 6.562, 20.816], [2.011, 2.56, 22.393], [7.262, 10.398, 21.294], [3.76, 3.706, 22.821], [8.996, 5.061, 17.342], [4.55, 6.112, 11.582], [7.216, 6.634, 14.978], [3.853, 2.7, 18.981], [8.384, 2.429, 16.939], [9.414, 10.162, 17.488], [5.106, 3.654, 13.994], [6.064, 0.38, 17.016], [6.842, 3.599, 14.954], [8.833, 8.456, 14.125], [5.202, 6.947, 15.012], [9.427, 4.156, 14.024], [5.244, 5.42, 13.432]]}, "structure_after_r2SCAN": {"cell_angstrom": [10.5, 10.5, 28.0], "elements": "Si O O O O Si Si O O O Si O Si O O Si Si O Si Si O O O O O O O Si O O Si O O O O O O O Si O Si Si O O Si O Si O O O O Si O O O O Si O O O Si O O Si O O Si O O Si Si Si O O O O Hf O O Hf Hf O O O O O Hf O O O O O Hf O O O Hf O O O O O O Hf O O Hf Hf Hf O O O O O Hf O O Hf Hf Hf O O Hf O O Hf O O O O Hf Hf O O Hf O Hf O Hf Hf O Hf Hf O O Ti O O O O Ti O O O Pa Pa O", "tags": "1111101001001000110101010100110100111100100110101001001000011110010110111121112112111211121211222122111121221212211111122222212121221122221222221111111111111", "positions_angstrom": [[7.77, 5.157, 11.266], [1.996, 8.322, 17.14], [2.832, 9.095, 11.216], [9.125, 7.743, 16.611], [4.398, 3.803, 15.242], [1.683, 9.349, 5.9], [9.628, 5.962, 9.407], [3.358, 4.165, 8.496], [4.925, 0.256, 5.658], [0.395, 10.441, 12.055], [9.61, 0.079, 6.085], [5.833, 0.377, 8.125], [3.39, 2.328, 11.358], [0.012, 7.313, 8.777], [5.95, 8.423, 5.329], [5.747, 9.278, 8.395], [8.926, 2.986, 9.657], [0.382, 4.741, 12.49], [7.364, 8.308, 6.173], [5.333, 10.333, 13.808], [2.105, 6.207, 7.744], [2.987, 5.529, 12.328], [8.967, 1.576, 5.907], [7.77, 3.709, 10.523], [4.511, 8.769, 7.449], [5.329, 9.016, 9.955], [7.072, 8.589, 7.756], [4.584, 9.181, 5.855], [4.562, 2.95, 12.296], [9.562, 1.789, 10.602], [1.116, 0.447, 8.206], [2.68, 1.012, 11.956], [8.209, 4.13, 6.597], [3.106, 8.949, 5.177], [10.194, 6.102, 14.787], [2.145, 3.335, 11.23], [9.906, 4.264, 9.255], [5.877, 1.327, 14.134], [8.014, 2.541, 6.829], [8.266, 6.064, 8.497], [0.888, 9.485, 17.827], [0.682, 6.831, 7.372], [0.907, 7.991, 6.294], [6.322, 5.77, 10.998], [8.19, 9.665, 13.798], [1.533, 2.036, 8.19], [9.662, 1.016, 12.036], [8.243, 2.182, 8.401], [1.45, 5.508, 10.16], [2.145, 10.183, 7.212], [6.48, 2.259, 6.421], [1.799, 10.365, 11.235], [10.131, 0.107, 7.642], [10.202, 5.732, 6.716], [4.941, 10.294, 12.256], [7.892, 6.78, 6.004], [8.597, 5.654, 6.947], [3.987, 2.076, 7.23], [8.492, 9.428, 5.765], [9.007, 6.17, 10.876], [1.717, 4.826, 11.638], [3.88, 6.245, 9.881], [8.053, 4.833, 12.815], [5.31, 1.259, 6.862], [0.48, 10.253, 5.206], [3.743, 1.978, 9.807], [3.064, 2.584, 8.429], [1.329, 10.468, 9.707], [4.789, 7.744, 12.266], [2.675, 5.5, 9.064], [4.458, 9.05, 11.328], [9.116, 7.213, 15.057], [8.293, -0.038, 15.218], [9.658, 2.115, 13.222], [2.481, 9.266, 20.886], [0.892, 0.09, 19.13], [7.846, 9.343, 17.314], [5.976, 5.484, 16.998], [9.479, 9.266, 20.884], [3.85, 9.241, 16.898], [2.386, 6.794, 18.549], [4.231, 8.94, 22.698], [4.15, 7.922, 18.507], [2.501, 5.403, 17.112], [4.256, 0.127, 18.768], [2.477, 1.293, 20.684], [0.914, 4.108, 17.186], [0.724, 5.48, 19.002], [4.26, 5.433, 19.005], [5.98, 4.014, 20.884], [7.776, 0.094, 19.003], [9.481, 4.018, 20.888], [5.915, 6.853, 18.533], [8.392, 0.034, 12.466], [4.23, 1.247, 22.638], [0.729, 6.499, 22.649], [4.232, 10.379, 21.168], [7.748, 7.918, 18.764], [7.73, 6.498, 22.644], [2.481, 4.018, 20.883], [10.929, 8.075, 18.757], [6.105, 8.242, 16.821], [2.591, 2.881, 17.08], [5.956, 1.475, 18.627], [0.733, 3.688, 22.698], [6.024, 2.821, 17.062], [5.98, 7.793, 22.274], [0.729, 10.381, 21.169], [7.647, 4.085, 17.487], [7.729, 3.688, 22.7], [3.921, 7.361, 15.767], [0.729, 8.941, 22.697], [9.478, 1.294, 20.688], [0.525, 3.532, 15.382], [4.214, 4.082, 17.309], [7.744, 2.696, 18.989], [4.36, 9.82, 14.983], [9.443, 1.43, 18.548], [9.434, 6.666, 18.534], [9.479, 7.794, 22.275], [9.481, 6.545, 20.69], [4.232, 6.498, 22.646], [5.98, 2.542, 22.274], [5.978, 1.293, 20.688], [0.73, 1.248, 22.641], [2.533, 1.509, 18.548], [7.728, 8.939, 22.699], [6.593, 9.19, 13.876], [5.978, 6.541, 20.691], [2.173, 0.082, 17.13], [9.48, 2.542, 22.274], [2.479, 7.795, 22.278], [0.586, 2.597, 18.548], [7.652, 5.424, 19.034], [0.73, 5.133, 21.175], [5.981, 9.264, 20.882], [4.231, 5.131, 21.173], [7.731, 1.246, 22.645], [7.222, 1.655, 15.616], [7.731, 5.13, 21.172], [2.479, 6.545, 20.693], [2.48, 2.542, 22.27], [7.731, 10.38, 21.171], [4.23, 3.688, 22.698], [9.433, 5.019, 17.21], [4.603, 6.056, 11.546], [7.59, 6.615, 14.899], [4.29, 2.682, 18.859], [8.775, 2.325, 16.788], [9.881, 10.134, 17.363], [5.424, 3.598, 13.863], [6.382, 0.332, 16.955], [7.207, 3.533, 14.879], [9.175, 8.411, 13.96], [5.588, 7.04, 14.861], [9.597, 4.12, 14.025], [5.402, 5.402, 13.444]]}, "run_times": ["melt and quench of 2 cells with the learned potential PET-MAD, 64 runs (157 atoms): 2,881 to 5,072 s each on 4 vCPUs (AMD EPYC, Intel Xeon).", "r²SCAN relaxation, 128 runs (157 atoms): 194 to 1,286 s each on 16 vCPUs (AMD EPYC, Intel Xeon).", "HSE06 single point, 4 runs (157 atoms): 409 to 692 s each on 16 vCPUs (AMD EPYC)."]}